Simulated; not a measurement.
{"formula": "YMg9Pd2", "space_group": "I4_1/amd", "property": "orbital make-up of the electronic states", "method": {"name": "r²SCAN, with Löwdin's projections of the states", "program": "our DFT code", "known_error": "In our tests on 61 crystals, our DFT code and VASP agreed within 0.05 eV on a centre and 1 point on a share nine times in ten, but another choice of orbitals often changes a share by 10 to 60% of itself, and typically moves a centre by 0.1 eV, or by 0.3 for an early metal's d and 0.7 for a metal's p."}, "notes": ["Our DFT code projects the states on free atoms' orbitals, made orthogonal by Löwdin's method, and our own script averages over energy, so counts and shares are approximate.", "A shell's centre is the mean energy of the middle 80% of its filled states, over all its element's atoms, and its marks are the means around their 10% and 90% points. Its count includes its share of the bonds, so a formally empty shell has one too.", "Energies are from the Fermi level, and states are counted down to −12 eV, or −17 for Y 4d. A shell may have gaps between its marks, so its centre is a mean and needn't be a level. Weight in a distant band can pull a mark far out, and the centre too.", "Densities of states are of both spins, and are converged to about 5%, except beside narrow peaks and in dips. Those at the Fermi level are averaged over about 0.1 eV, so beside a steep edge they take in its tail.", "The d shell of Y is wide enough to take in part of the neighbours' states, so its weight in the filled states and at the Fermi level can be too high."], "caution": "Some of these results are doubtful; see the notes after them.", "structure": {"origin_choice": 2, "cell": {"a": 11.642, "c": 7.468}, "sites": [["Y", "4a", 0, 0.75, 0.125], ["Mg", "4b", 0, 0.25, 0.375], ["Mg", "32i", 0.1219, 0.0534, 0.1865], ["Pd", "8d", 0, 0, 0.5]], "relaxed_in": "r²SCAN", "starting_structure": "a calculated one from the Alexandria database"}, "values": {"filled_shells": {"Y 4d": {"electrons_per_atom": 2.5, "centre_eV": -1.12, "lower_mark_eV": -3.5, "upper_mark_eV": -0.1}, "Pd 4d": {"electrons_per_atom": 9.7, "centre_eV": -3.14, "lower_mark_eV": -3.9, "upper_mark_eV": -2.3}}, "states_at_the_fermi_level_per_eV_per_atom": 0.65, "mean_states_per_eV_per_atom_in_ranges_from_the_fermi_level": {"−1.5 to 0 eV": 0.45, "−0.3 to 0 eV": 0.66, "0 to 0.3 eV": 0.5, "0 to 1.5 eV": 0.41}, "shares_at_the_fermi_level_percent": {"Y 4d": 29, "Pd 4d": 4, "the rest": 67}, "states_at_the_fermi_level_per_eV_per_atom_of_its_element": {"Y 4d": 2.25, "Pd 4d": 0.17}}, "ground_state": {"method": "r²SCAN", "program": "our DFT code", "energy_above_hull_meV_per_atom": 67, "magnetic_order": "none"}, "notes_on_the_results": {"notes": ["Within 1.5 eV of the Fermi level the density of states, per eV and atom and averaged over about 0.1 eV, is highest (0.71) at −0.10 eV. It stays above half of that from −0.93 to +0.42 eV. Within 1.5 eV of the Fermi level it is lowest (0.31) at +0.65 eV.", "The rest of the states lies in shells that aren't named, such as most elements' outer s, or in no orbital, as between the atoms. At the Fermi level it is so large that the named shells are a poor description. Most metals' empty p shells aren't projected on, so their neighbours' counts and shares take in part of that weight."]}, "run_times": {"this_property": ["Our DFT code, r²SCAN single point with density of states (24 atoms, 6×6×6 k-mesh, 11×11×11 k-mesh for the density of states): 1.7 min on 16 vCPUs (Intel Xeon)."]}}